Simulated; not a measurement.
{"material": "amorphous Be₀.₈Si₀.₂O₁.₂ on GaN", "family": "amorphous insulators on GaN and silicon carbide", "design": {"channel": "GaN", "host": "Be", "guest": "Si", "share": 0.2, "nitrogen": 0}, "what": "one periodic stack of amorphous Be₀.₈Si₀.₂O₁.₂ and GaN(0001), with two interfaces", "formula": "Be52Ga120H18N120O87Si13", "method": "Quenched from the melt with the learned potential PET-MAD, and partly relaxed in r²SCAN with the channel's inner planes held. The barriers use this stack's line-up, HSE06 edges for the channel, and dielectric-dependent PBE0 edges for the vibrating glass. The channel is two mirrored halves, whose backs are capped with hydrogen and face each other across a gap.", "check_against_measurements": {"summary": "Barriers for holes were compared with 18 photoemission values from three groups, mostly of simple oxides on GaN. A change of insulator within one group's values was 0.63 eV off, against 1.03 eV for predicting no change, but among the metal oxides alone it was hardly better than predicting no change. Barriers for electrons failed the same check (1.6 eV off, no better than no change), and oxynitrides, the interface's own dipole and the other properties are unchecked.", "properties": {"barrier for holes": {"bar": "missed, with an error in a change of 0.63 eV, where 0.5 was allowed and predicting no change gives 1.03", "least_change_taken_as_resolved": "0.65 eV"}}, "failed": {"barrier for electrons": "an error in a change of 1.63 eV, against a bar of 0.50 and 1.60 for predicting no change"}}, "known_limit": "Against 12 measured cases on GaN and SiC, ten of this method's conduction edges were within about 0.8 eV, as often high as low. MgO's was about 3 eV too low, and that of an oxide of Al and Ti 1.5 eV too high. So a change in the barrier for electrons between insulators was no better than predicting none.", "caveats": ["By our own rule, a cell is partly crystallised if its cations' strongest Bragg peak is over half a perfect crystal's. Glassy ones have 0.15 to 0.4 of it, and some lie between.", "The hybrid's gaps of these glasses can miss those of real films by about 2 eV either way. Silica's is 9.9 eV against a measured 8.9 (Afanas'ev and Stesmans, 2000), and MgO's barriers on GaN are 2.3 eV for holes and 0.1 for electrons, against a measured 1.2 and 2.8 (Supardan and colleagues, 2019)."], "quench_ps": 13.8, "partly_crystallised": false, "strongest_bragg_peak_of_the_cations": 0.195, "barriers_ev": {"electrons": 2.934, "holes": 2.267}, "r2scan_gap_at_one_k_point_ev": 2.31, "largest_force_left_ev_angstrom": 0.032, "structure_from_learned_potential": {"lattice_angstrom": [[9.567, 5.524, 0.0], [-9.567, 5.524, 0.0], [0.0, 0.0, 44.594]], "sites_fractional": [["Ga", 0.0026, 0.5034, 0.6268], ["Ga", 0.1737, 0.8417, 0.6297], ["Ga", 0.0001, 0.004, 0.6265], ["Ga", 0.1652, 0.332, 0.6272], ["Ga", 0.3365, 0.665, 0.6299], ["Ga", 0.3311, 0.1682, 0.6306], ["Ga", 0.501, 0.5006, 0.6258], ["Ga", 0.6687, 0.8397, 0.6279], ["Ga", 0.5066, 0.0104, 0.6338], ["Ga", 0.6682, 0.3386, 0.6271], ["Ga", 0.8422, 0.6798, 0.6322], ["Ga", 0.8358, 0.1727, 0.6296], ["N", 0.1734, 0.6736, 0.6162], ["N", 0.3408, 0.0063, 0.616], ["N", 0.1687, 0.1685, 0.6135], ["N", 0.3341, 0.5011, 0.6139], ["N", 0.4978, 0.8376, 0.6164], ["N", 0.4967, 0.3321, 0.6141], ["N", 0.6707, 0.6709, 0.6156], ["N", 0.8347, 0.006, 0.614], ["N", 0.6697, 0.1713, 0.6148], ["N", 0.8368, 0.5096, 0.6157], ["N", 0.0053, 0.8368, 0.6142], ["N", 0.0011, 0.3369, 0.6127], ["Ga", 0.1683, 0.6684, 0.5713], ["Ga", 0.3353, 0.0013, 0.572], ["Ga", 0.1676, 0.1669, 0.5704], ["Ga", 0.3328, 0.5001, 0.5703], ["Ga", 0.4991, 0.8347, 0.5719], ["Ga", 0.4985, 0.3318, 0.5705], ["Ga", 0.6685, 0.6679, 0.5712], ["Ga", 0.8338, 0.0016, 0.5706], ["Ga", 0.6668, 0.1662, 0.5713], ["Ga", 0.8338, 0.502, 0.5713], ["Ga", 0.0005, 0.833, 0.571], ["Ga", 0.9995, 0.3329, 0.5702], ["N", 0.0, 0.5, 0.5566], ["N", 0.1667, 0.8333, 0.5566], ["N", 0.0, 0.0, 0.5566], ["N", 0.1667, 0.3333, 0.5566], ["N", 0.3333, 0.6667, 0.5566], ["N", 0.3333, 0.1667, 0.5566], ["N", 0.5, 0.5, 0.5566], ["N", 0.6667, 0.8333, 0.5566], ["N", 0.5, 0.0, 0.5566], ["N", 0.6667, 0.3333, 0.5566], ["N", 0.8333, 0.6667, 0.5566], ["N", 0.8333, 0.1667, 0.5566], ["Ga", 0.0, 0.5, 0.5127], ["Ga", 0.1667, 0.8333, 0.5127], ["Ga", 0.0, 0.0, 0.5127], ["Ga", 0.1667, 0.3333, 0.5127], ["Ga", 0.3333, 0.6667, 0.5127], ["Ga", 0.3333, 0.1667, 0.5127], ["Ga", 0.5, 0.5, 0.5127], ["Ga", 0.6667, 0.8333, 0.5127], ["Ga", 0.5, 0.0, 0.5127], ["Ga", 0.6667, 0.3333, 0.5127], ["Ga", 0.8333, 0.6667, 0.5127], ["Ga", 0.8333, 0.1667, 0.5127], ["N", 0.1667, 0.6667, 0.4983], ["N", 0.3333, 1.0, 0.4983], ["N", 0.1667, 0.1667, 0.4983], ["N", 0.3333, 0.5, 0.4983], ["N", 0.5, 0.8333, 0.4983], ["N", 0.5, 0.3333, 0.4983], ["N", 0.6667, 0.6667, 0.4983], ["N", 0.8333, 1.0, 0.4983], ["N", 0.6667, 0.1667, 0.4983], ["N", 0.8333, 0.5, 0.4983], ["N", 0.0, 0.8333, 0.4983], ["N", 1.0, 0.3333, 0.4983], ["Ga", 0.1667, 0.6667, 0.4545], ["Ga", 0.3333, 1.0, 0.4545], ["Ga", 0.1667, 0.1667, 0.4545], ["Ga", 0.3333, 0.5, 0.4545], ["Ga", 0.5, 0.8333, 0.4545], ["Ga", 0.5, 0.3333, 0.4545], ["Ga", 0.6667, 0.6667, 0.4545], ["Ga", 0.8333, 1.0, 0.4545], ["Ga", 0.6667, 0.1667, 0.4545], ["Ga", 0.8333, 0.5, 0.4545], ["Ga", 0.0, 0.8333, 0.4545], ["Ga", 1.0, 0.3333, 0.4545], ["N", 0.0, 0.5, 0.4401], ["N", 0.1667, 0.8333, 0.4401], ["N", 0.0, 0.0, 0.4401], ["N", 0.1667, 0.3333, 0.4401], ["N", 0.3333, 0.6667, 0.4401], ["N", 0.3333, 0.1667, 0.4401], ["N", 0.5, 0.5, 0.4401], ["N", 0.6667, 0.8333, 0.4401], ["N", 0.5, 0.0, 0.4401], ["N", 0.6667, 0.3333, 0.4401], ["N", 0.8333, 0.6667, 0.4401], ["N", 0.8333, 0.1667, 0.4401], ["Ga", 0.0, 0.5, 0.3962], ["Ga", 0.1667, 0.8333, 0.3962], ["Ga", 0.0, 0.0, 0.3962], ["Ga", 0.1667, 0.3333, 0.3962], ["Ga", 0.3333, 0.6667, 0.3962], ["Ga", 0.3333, 0.1667, 0.3962], ["Ga", 0.5, 0.5, 0.3962], ["Ga", 0.6667, 0.8333, 0.3962], ["Ga", 0.5, 0.0, 0.3962], ["Ga", 0.6667, 0.3333, 0.3962], ["Ga", 0.8333, 0.6667, 0.3962], ["Ga", 0.8333, 0.1667, 0.3962], ["N", 0.1667, 0.6667, 0.3819], ["N", 0.3333, 1.0, 0.3819], ["N", 0.1667, 0.1667, 0.3819], ["N", 0.3333, 0.5, 0.3819], ["N", 0.5, 0.8333, 0.3819], ["N", 0.5, 0.3333, 0.3819], ["N", 0.6667, 0.6667, 0.3819], ["N", 0.8333, 1.0, 0.3819], ["N", 0.6667, 0.1667, 0.3819], ["N", 0.8333, 0.5, 0.3819], ["N", 0.0, 0.8333, 0.3819], ["N", 1.0, 0.3333, 0.3819], ["H", 0.3333, 1.0, 0.359], ["H", 0.1667, 0.1667, 0.359], ["H", 0.3333, 0.5, 0.359], ["H", 0.5, 0.8333, 0.359], ["H", 0.6667, 0.6667, 0.359], ["H", 0.6667, 0.1667, 0.359], ["H", 0.8333, 0.5, 0.359], ["H", 0.0, 0.8333, 0.359], ["H", 1.0, 0.3333, 0.359], ["Ga", 0.9825, 0.4942, 0.9971], ["Ga", 0.1534, 0.8191, 0.9967], ["Ga", 0.0007, 0.0072, 0.9996], ["Ga", 0.1706, 0.3335, 0.001], ["Ga", 0.3261, 0.6617, 0.0009], ["Ga", 0.3222, 0.1499, 0.9993], ["Ga", 0.4993, 0.4981, 0.9997], ["Ga", 0.6619, 0.8249, 0.0024], ["Ga", 0.4898, 0.9869, 0.0025], ["Ga", 0.6596, 0.3254, 0.999], ["Ga", 0.83, 0.6677, 0.9992], ["Ga", 0.8262, 0.1554, 0.9995], ["N", 0.1544, 0.6547, 0.0139], ["N", 0.3233, 0.9848, 0.0145], ["N", 0.1679, 0.1674, 0.0155], ["N", 0.333, 0.4994, 0.0148], ["N", 0.4949, 0.8254, 0.0157], ["N", 0.4907, 0.3234, 0.0121], ["N", 0.6631, 0.6602, 0.0158], ["N", 0.8291, 0.9953, 0.0149], ["N", 0.6611, 0.1586, 0.0143], ["N", 0.8212, 0.4959, 0.0144], ["N", 0.9981, 0.8371, 0.0131], ["N", 0.9943, 0.3281, 0.0109], ["Ga", 0.1646, 0.6655, 0.0575], ["Ga", 0.3311, 0.9974, 0.0581], ["Ga", 0.1671, 0.1666, 0.0586], ["Ga", 0.334, 0.5005, 0.0584], ["Ga", 0.4994, 0.8322, 0.0589], ["Ga", 0.4987, 0.3319, 0.0572], ["Ga", 0.6668, 0.6655, 0.0586], ["Ga", 0.8334, 0.9997, 0.0584], ["Ga", 0.6663, 0.1659, 0.0582], ["Ga", 0.832, 0.4999, 0.0578], ["Ga", 0.0004, 0.8342, 0.0572], ["Ga", 0.9993, 0.3334, 0.057], ["N", 0.0, 0.5, 0.0726], ["N", 0.1667, 0.8333, 0.0726], ["N", 0.0, 0.0, 0.0726], ["N", 0.1667, 0.3333, 0.0726], ["N", 0.3333, 0.6667, 0.0726], ["N", 0.3333, 0.1667, 0.0726], ["N", 0.5, 0.5, 0.0726], ["N", 0.6667, 0.8333, 0.0726], ["N", 0.5, 0.0, 0.0726], ["N", 0.6667, 0.3333, 0.0726], ["N", 0.8333, 0.6667, 0.0726], ["N", 0.8333, 0.1667, 0.0726], ["Ga", 0.0, 0.5, 0.1165], ["Ga", 0.1667, 0.8333, 0.1165], ["Ga", 0.0, 0.0, 0.1165], ["Ga", 0.1667, 0.3333, 0.1165], ["Ga", 0.3333, 0.6667, 0.1165], ["Ga", 0.3333, 0.1667, 0.1165], ["Ga", 0.5, 0.5, 0.1165], ["Ga", 0.6667, 0.8333, 0.1165], ["Ga", 0.5, 0.0, 0.1165], ["Ga", 0.6667, 0.3333, 0.1165], ["Ga", 0.8333, 0.6667, 0.1165], ["Ga", 0.8333, 0.1667, 0.1165], ["N", 0.1667, 0.6667, 0.1308], ["N", 0.3333, 1.0, 0.1308], ["N", 0.1667, 0.1667, 0.1308], ["N", 0.3333, 0.5, 0.1308], ["N", 0.5, 0.8333, 0.1308], ["N", 0.5, 0.3333, 0.1308], ["N", 0.6667, 0.6667, 0.1308], ["N", 0.8333, 1.0, 0.1308], ["N", 0.6667, 0.1667, 0.1308], ["N", 0.8333, 0.5, 0.1308], ["N", 0.0, 0.8333, 0.1308], ["N", 1.0, 0.3333, 0.1308], ["Ga", 0.1667, 0.6667, 0.1747], ["Ga", 0.3333, 1.0, 0.1747], ["Ga", 0.1667, 0.1667, 0.1747], ["Ga", 0.3333, 0.5, 0.1747], ["Ga", 0.5, 0.8333, 0.1747], ["Ga", 0.5, 0.3333, 0.1747], ["Ga", 0.6667, 0.6667, 0.1747], ["Ga", 0.8333, 1.0, 0.1747], ["Ga", 0.6667, 0.1667, 0.1747], ["Ga", 0.8333, 0.5, 0.1747], ["Ga", 0.0, 0.8333, 0.1747], ["Ga", 1.0, 0.3333, 0.1747], ["N", 0.0, 0.5, 0.1891], ["N", 0.1667, 0.8333, 0.1891], ["N", 0.0, 0.0, 0.1891], ["N", 0.1667, 0.3333, 0.1891], ["N", 0.3333, 0.6667, 0.1891], ["N", 0.3333, 0.1667, 0.1891], ["N", 0.5, 0.5, 0.1891], ["N", 0.6667, 0.8333, 0.1891], ["N", 0.5, 0.0, 0.1891], ["N", 0.6667, 0.3333, 0.1891], ["N", 0.8333, 0.6667, 0.1891], ["N", 0.8333, 0.1667, 0.1891], ["Ga", 0.0, 0.5, 0.233], ["Ga", 0.1667, 0.8333, 0.233], ["Ga", 0.0, 0.0, 0.233], ["Ga", 0.1667, 0.3333, 0.233], ["Ga", 0.3333, 0.6667, 0.233], ["Ga", 0.3333, 0.1667, 0.233], ["Ga", 0.5, 0.5, 0.233], ["Ga", 0.6667, 0.8333, 0.233], ["Ga", 0.5, 0.0, 0.233], ["Ga", 0.6667, 0.3333, 0.233], ["Ga", 0.8333, 0.6667, 0.233], ["Ga", 0.8333, 0.1667, 0.233], ["N", 0.1667, 0.6667, 0.2473], ["N", 0.3333, 1.0, 0.2473], ["N", 0.1667, 0.1667, 0.2473], ["N", 0.3333, 0.5, 0.2473], ["N", 0.5, 0.8333, 0.2473], ["N", 0.5, 0.3333, 0.2473], ["N", 0.6667, 0.6667, 0.2473], ["N", 0.8333, 1.0, 0.2473], ["N", 0.6667, 0.1667, 0.2473], ["N", 0.8333, 0.5, 0.2473], ["N", 0.0, 0.8333, 0.2473], ["N", 1.0, 0.3333, 0.2473], ["H", 0.3333, 1.0, 0.2702], ["H", 0.1667, 0.1667, 0.2702], ["H", 0.3333, 0.5, 0.2702], ["H", 0.5, 0.8333, 0.2702], ["H", 0.6667, 0.6667, 0.2702], ["H", 0.6667, 0.1667, 0.2702], ["H", 0.8333, 0.5, 0.2702], ["H", 0.0, 0.8333, 0.2702], ["H", 1.0, 0.3333, 0.2702], ["Be", 0.3872, 0.6112, 0.8838], ["Be", 0.7275, 0.3283, 0.8898], ["O", 0.9956, 0.2697, 0.7675], ["O", 0.9818, 0.1486, 0.8306], ["O", 0.8216, 0.6977, 0.9588], ["O", 0.5072, 0.9286, 0.7746], ["O", 0.3812, 0.9842, 0.7261], ["Be", 0.0443, 0.9867, 0.781], ["Si", 0.6581, 0.8489, 0.7019], ["Si", 0.4229, 0.5467, 0.6917], ["O", 0.7693, 0.8673, 0.8613], ["O", 0.274, 0.6411, 0.8659], ["Be", 0.261, 0.8537, 0.6998], ["O", 0.0061, 0.2525, 0.9215], ["O", 0.3841, 0.8392, 0.6832], ["Be", 0.6019, 0.0837, 0.7875], ["Be", 0.261, 0.6117, 0.928], ["O", 0.3236, 0.59, 0.6725], ["O", 0.4913, 0.9782, 0.9593], ["Be", 0.8636, 0.2793, 0.7787], ["Be", 0.0776, 0.3888, 0.7466], ["Be", 0.4452, 0.1521, 0.7397], ["O", 0.4231, 0.9364, 0.8647], ["O", 0.4302, 0.654, 0.7919], ["O", 0.6677, 0.8174, 0.9615], ["Be", 0.8042, 0.8458, 0.7536], ["Be", 0.6988, 0.9443, 0.9435], ["O", 0.901, 0.5345, 0.7097], ["O", 0.5486, 0.5234, 0.7606], ["O", 0.0703, 0.9042, 0.9205], ["O", 0.5233, 0.4364, 0.8599], ["Be", 0.6268, 0.7556, 0.839], ["Be", 0.9528, 0.7239, 0.7673], ["Be", 0.8466, 0.5498, 0.8858], ["O", 0.6749, 0.923, 0.9102], ["O", 0.0358, 0.4916, 0.6668], ["O", 0.04, 0.3965, 0.714], ["O", 0.1814, 0.4827, 0.8182], ["Be", 0.5753, 0.6512, 0.7835], ["O", 0.9983, 0.6163, 0.762], ["Be", 0.7472, 0.9759, 0.8432], ["O", 0.5294, 0.6891, 0.7087], ["Be", 0.1519, 0.6618, 0.7526], ["O", 0.1803, 0.8781, 0.6713], ["O", 0.8283, 0.3092, 0.9133], ["Be", 0.3912, 0.8331, 0.9453], ["Be", 0.0403, 0.5503, 0.7003], ["O", 0.3402, 0.0504, 0.9068], ["O", 0.6171, 0.9539, 0.7197], ["O", 0.3633, 0.2364, 0.7525], ["O", 0.2913, 0.148, 0.6718], ["O", 0.53, 0.7018, 0.8697], ["O", 0.4914, 0.4836, 0.6683], ["Be", 0.9668, 0.7554, 0.9415], ["Be", 0.643, 0.9524, 0.7555], ["O", 0.0368, 0.3701, 0.8666], ["O", 0.6728, 0.6766, 0.9112], ["Be", 0.1657, 0.9123, 0.8455], ["Be", 0.3946, 0.3212, 0.8428], ["O", 0.5961, 0.1892, 0.879], ["O", 0.9573, 0.6549, 0.9102], ["O", 0.552, 0.1859, 0.772], ["Be", 0.6629, 0.2724, 0.7475], ["Si", 0.2939, 0.7897, 0.8786], ["O", 0.1557, 0.8045, 0.8709], ["O", 0.5632, 0.1138, 0.8219], ["O", 0.5512, 0.0836, 0.6727], ["O", 0.0902, 0.9902, 0.85], ["Si", 0.928, 0.253, 0.8427], ["O", 0.8371, 0.4286, 0.8641], ["O", 0.2271, 0.3569, 0.959], ["Be", 0.8936, 0.4976, 0.7431], ["O", 0.1901, 0.5361, 0.7596], ["O", 0.861, 0.2158, 0.67], ["Be", 0.0086, 0.3875, 0.9043], ["Be", 0.6038, 0.227, 0.6865], ["Be", 0.822, 0.5986, 0.6969], ["O", 0.1811, 0.6842, 0.7129], ["Be", 0.1884, 0.8581, 0.7916], ["O", 0.6713, 0.5339, 0.7103], ["O", 0.6214, 0.8797, 0.8228], ["O", 0.6468, 0.274, 0.9585], ["O", 0.6488, 0.3593, 0.6673], ["Be", 0.4175, 0.9861, 0.8316], ["Si", 0.1094, 0.2164, 0.9402], ["O", 0.7592, 0.1066, 0.9555], ["O", 0.1578, 0.1192, 0.7982], ["O", 0.6514, 0.8126, 0.7671], ["O", 0.5765, 0.245, 0.7191], ["Si", 0.6573, 0.5261, 0.8377], ["O", 0.8103, 0.3559, 0.7573], ["Be", 0.5403, 0.8221, 0.7928], ["Be", 0.0598, 0.797, 0.8974], ["O", 0.9117, 0.4747, 0.9584], ["O", 0.0864, 0.7397, 0.9591], ["O", 0.0513, 0.8542, 0.7854], ["Si", 0.1527, 0.0075, 0.683], ["O", 0.8139, 0.7054, 0.756], ["O", 0.2707, 0.9302, 0.8203], ["O", 0.2554, 0.0626, 0.9627], ["Be", 0.0262, 0.5938, 0.9375], ["Si", 0.2721, 0.5223, 0.7889], ["Be", 0.8136, 0.4062, 0.831], ["O", 0.0759, 0.9415, 0.7141], ["Si", 0.67, 0.7988, 0.8909], ["O", 0.921, 0.9884, 0.7673], ["Be", 0.7732, 0.3902, 0.9382], ["O", 0.8013, 0.8658, 0.7154], ["O", 0.71, 0.4463, 0.9088], ["O", 0.7503, 0.1014, 0.7749], ["O", 0.2477, 0.7985, 0.7694], ["O", 0.2958, 0.3898, 0.7779], ["O", 0.3296, 0.6871, 0.9602], ["O", 0.6367, 0.6392, 0.8174], ["O", 0.0076, 0.0944, 0.9631], ["O", 0.6721, 0.8766, 0.667], ["O", 0.3318, 0.7864, 0.9131], ["Be", 0.4977, 0.9751, 0.6999], ["Be", 0.6417, 0.1354, 0.8527], ["Be", 0.8558, 0.2073, 0.9302], ["Be", 0.6836, 0.5904, 0.7413], ["O", 0.692, 0.4214, 0.8168], ["Be", 0.9006, 0.1125, 0.77], ["Be", 0.376, 0.4832, 0.9427], ["O", 0.1347, 0.3105, 0.6676], ["Si", 0.1224, 0.133, 0.8341], ["O", 0.0084, 0.9909, 0.6673], ["Si", 0.221, 0.0478, 0.9272], ["Be", 0.5532, 0.2569, 0.8047], ["Be", 0.1631, 0.4992, 0.8505], ["Si", 0.3957, 0.3971, 0.7499], ["Be", 0.5937, 0.4414, 0.6843], ["Be", 0.3079, 0.2265, 0.7885], ["O", 0.8776, 0.322, 0.8157], ["Si", 0.014, 0.3379, 0.6798], ["Be", 0.3803, 0.9036, 0.7554], ["O", 0.517, 0.5337, 0.9587], ["O", 0.1053, 0.5315, 0.9196], ["O", 0.7692, 0.6121, 0.8645], ["Be", 0.6711, 0.6789, 0.9482], ["O", 0.244, 0.2715, 0.8489], ["O", 0.3491, 0.4298, 0.7179], ["O", 0.3495, 0.5438, 0.9141], ["Be", 0.6211, 0.1253, 0.9547], ["Be", 0.9235, 0.871, 0.6949], ["O", 0.8632, 0.7142, 0.6732], ["Be", 0.2996, 0.6917, 0.6928], ["O", 0.776, 0.125, 0.855], ["Be", 0.4563, 0.0704, 0.8878], ["Be", 0.6564, 0.5404, 0.8937], ["O", 0.4237, 0.2686, 0.8124], ["O", 0.1978, 0.1776, 0.9175]]}, "structure_after_r2scan": {"lattice_angstrom": [[9.567, 5.524, 0.0], [-9.567, 5.524, 0.0], [0.0, 0.0, 44.594]], "sites_fractional": [["Ga", 0.0048, 0.5042, 0.627], ["Ga", 0.1755, 0.8425, 0.6299], ["Ga", 0.0017, 0.0044, 0.6267], ["Ga", 0.1671, 0.3324, 0.6275], ["Ga", 0.3385, 0.6661, 0.63], ["Ga", 0.3328, 0.1689, 0.6307], ["Ga", 0.503, 0.5017, 0.626], ["Ga", 0.6705, 0.8404, 0.6281], ["Ga", 0.5086, 0.0111, 0.6338], ["Ga", 0.67, 0.3394, 0.6273], ["Ga", 0.8441, 0.6803, 0.6323], ["Ga", 0.8378, 0.1738, 0.6299], ["N", 0.1752, 0.6745, 0.6163], ["N", 0.3425, 0.0072, 0.6161], ["N", 0.1703, 0.1691, 0.6136], ["N", 0.3359, 0.5019, 0.6142], ["N", 0.4999, 0.8385, 0.6165], ["N", 0.4985, 0.3331, 0.6142], ["N", 0.6726, 0.6719, 0.6157], ["N", 0.8365, 0.007, 0.6143], ["N", 0.6718, 0.1724, 0.615], ["N", 0.8389, 0.5102, 0.6158], ["N", 0.0072, 0.8377, 0.6144], ["N", 0.0031, 0.3378, 0.6129], ["Ga", 0.1685, 0.6686, 0.5714], ["Ga", 0.3356, 0.0015, 0.5721], ["Ga", 0.1677, 0.167, 0.5705], ["Ga", 0.333, 0.5002, 0.5705], ["Ga", 0.4994, 0.8349, 0.572], ["Ga", 0.4987, 0.3319, 0.5707], ["Ga", 0.6688, 0.6681, 0.5713], ["Ga", 0.8341, 0.0019, 0.5708], ["Ga", 0.6671, 0.1664, 0.5715], ["Ga", 0.8341, 0.5021, 0.5714], ["Ga", 0.0008, 0.8331, 0.5711], ["Ga", 0.9997, 0.3329, 0.5703], ["N", 0.0, 0.5, 0.5566], ["N", 0.1667, 0.8333, 0.5566], ["N", 0.0, 0.0, 0.5566], ["N", 0.1667, 0.3333, 0.5566], ["N", 0.3333, 0.6667, 0.5566], ["N", 0.3333, 0.1667, 0.5566], ["N", 0.5, 0.5, 0.5566], ["N", 0.6667, 0.8333, 0.5566], ["N", 0.5, 0.0, 0.5566], ["N", 0.6667, 0.3333, 0.5566], ["N", 0.8333, 0.6667, 0.5566], ["N", 0.8333, 0.1667, 0.5566], ["Ga", 0.0, 0.5, 0.5127], ["Ga", 0.1667, 0.8333, 0.5127], ["Ga", 0.0, 0.0, 0.5127], ["Ga", 0.1667, 0.3333, 0.5127], ["Ga", 0.3333, 0.6667, 0.5127], ["Ga", 0.3333, 0.1667, 0.5127], ["Ga", 0.5, 0.5, 0.5127], ["Ga", 0.6667, 0.8333, 0.5127], ["Ga", 0.5, 0.0, 0.5127], ["Ga", 0.6667, 0.3333, 0.5127], ["Ga", 0.8333, 0.6667, 0.5127], ["Ga", 0.8333, 0.1667, 0.5127], ["N", 0.1667, 0.6667, 0.4983], ["N", 0.3333, 1.0, 0.4983], ["N", 0.1667, 0.1667, 0.4983], ["N", 0.3333, 0.5, 0.4983], ["N", 0.5, 0.8333, 0.4983], ["N", 0.5, 0.3333, 0.4983], ["N", 0.6667, 0.6667, 0.4983], ["N", 0.8333, 1.0, 0.4983], ["N", 0.6667, 0.1667, 0.4983], ["N", 0.8333, 0.5, 0.4983], ["N", 0.0, 0.8333, 0.4983], ["N", 1.0, 0.3333, 0.4983], ["Ga", 0.1667, 0.6667, 0.4545], ["Ga", 0.3333, 1.0, 0.4545], ["Ga", 0.1667, 0.1667, 0.4545], ["Ga", 0.3333, 0.5, 0.4545], ["Ga", 0.5, 0.8333, 0.4545], ["Ga", 0.5, 0.3333, 0.4545], ["Ga", 0.6667, 0.6667, 0.4545], ["Ga", 0.8333, 1.0, 0.4545], ["Ga", 0.6667, 0.1667, 0.4545], ["Ga", 0.8333, 0.5, 0.4545], ["Ga", 0.0, 0.8333, 0.4545], ["Ga", 1.0, 0.3333, 0.4545], ["N", 0.0, 0.5, 0.4401], ["N", 0.1667, 0.8333, 0.4401], ["N", 0.0, 0.0, 0.4401], ["N", 0.1667, 0.3333, 0.4401], ["N", 0.3333, 0.6667, 0.4401], ["N", 0.3333, 0.1667, 0.4401], ["N", 0.5, 0.5, 0.4401], ["N", 0.6667, 0.8333, 0.4401], ["N", 0.5, 0.0, 0.4401], ["N", 0.6667, 0.3333, 0.4401], ["N", 0.8333, 0.6667, 0.4401], ["N", 0.8333, 0.1667, 0.4401], ["Ga", 0.0, 0.5, 0.3962], ["Ga", 0.1667, 0.8333, 0.3962], ["Ga", 0.0, 0.0, 0.3962], ["Ga", 0.1667, 0.3333, 0.3962], ["Ga", 0.3333, 0.6667, 0.3962], ["Ga", 0.3333, 0.1667, 0.3962], ["Ga", 0.5, 0.5, 0.3962], ["Ga", 0.6667, 0.8333, 0.3962], ["Ga", 0.5, 0.0, 0.3962], ["Ga", 0.6667, 0.3333, 0.3962], ["Ga", 0.8333, 0.6667, 0.3962], ["Ga", 0.8333, 0.1667, 0.3962], ["N", 0.1667, 0.6667, 0.3819], ["N", 0.3333, 1.0, 0.3819], ["N", 0.1667, 0.1667, 0.3819], ["N", 0.3333, 0.5, 0.3819], ["N", 0.5, 0.8333, 0.3819], ["N", 0.5, 0.3333, 0.3819], ["N", 0.6667, 0.6667, 0.3819], ["N", 0.8333, 1.0, 0.3819], ["N", 0.6667, 0.1667, 0.3819], ["N", 0.8333, 0.5, 0.3819], ["N", 0.0, 0.8333, 0.3819], ["N", 1.0, 0.3333, 0.3819], ["H", 0.3333, 1.0, 0.359], ["H", 0.1667, 0.1667, 0.359], ["H", 0.3333, 0.5, 0.359], ["H", 0.5, 0.8333, 0.359], ["H", 0.6667, 0.6667, 0.359], ["H", 0.6667, 0.1667, 0.359], ["H", 0.8333, 0.5, 0.359], ["H", 0.0, 0.8333, 0.359], ["H", 1.0, 0.3333, 0.359], ["Ga", 0.9836, 0.4951, 0.9974], ["Ga", 0.1541, 0.8193, 0.9971], ["Ga", 0.0014, 0.0077, 0.9997], ["Ga", 0.1716, 0.334, 0.0011], ["Ga", 0.327, 0.6625, 0.0011], ["Ga", 0.3232, 0.1508, 0.9995], ["Ga", 0.5003, 0.4986, 0.9998], ["Ga", 0.6626, 0.8253, 0.0024], ["Ga", 0.4906, 0.9877, 0.0025], ["Ga", 0.6604, 0.326, 0.9991], ["Ga", 0.831, 0.6685, 0.9994], ["Ga", 0.8269, 0.1559, 0.9997], ["N", 0.1555, 0.6551, 0.0141], ["N", 0.3241, 0.9855, 0.0146], ["N", 0.1686, 0.168, 0.0156], ["N", 0.3341, 0.5001, 0.0148], ["N", 0.496, 0.8262, 0.0157], ["N", 0.4918, 0.324, 0.0123], ["N", 0.6641, 0.661, 0.0158], ["N", 0.83, 0.9958, 0.0149], ["N", 0.6621, 0.1591, 0.0143], ["N", 0.822, 0.4964, 0.0145], ["N", 0.9989, 0.8377, 0.0133], ["N", 0.9954, 0.3288, 0.011], ["Ga", 0.1647, 0.6654, 0.0576], ["Ga", 0.3312, 0.9975, 0.0581], ["Ga", 0.1672, 0.1667, 0.0586], ["Ga", 0.3341, 0.5006, 0.0583], ["Ga", 0.4995, 0.8323, 0.0589], ["Ga", 0.4988, 0.332, 0.0572], ["Ga", 0.6669, 0.6656, 0.0587], ["Ga", 0.8334, 0.9997, 0.0584], ["Ga", 0.6663, 0.1661, 0.0582], ["Ga", 0.8319, 0.5, 0.0578], ["Ga", 0.0004, 0.8343, 0.0573], ["Ga", 0.9994, 0.3335, 0.057], ["N", 0.0, 0.5, 0.0726], ["N", 0.1667, 0.8333, 0.0726], ["N", 0.0, 0.0, 0.0726], ["N", 0.1667, 0.3333, 0.0726], ["N", 0.3333, 0.6667, 0.0726], ["N", 0.3333, 0.1667, 0.0726], ["N", 0.5, 0.5, 0.0726], ["N", 0.6667, 0.8333, 0.0726], ["N", 0.5, 0.0, 0.0726], ["N", 0.6667, 0.3333, 0.0726], ["N", 0.8333, 0.6667, 0.0726], ["N", 0.8333, 0.1667, 0.0726], ["Ga", 0.0, 0.5, 0.1165], ["Ga", 0.1667, 0.8333, 0.1165], ["Ga", 0.0, 0.0, 0.1165], ["Ga", 0.1667, 0.3333, 0.1165], ["Ga", 0.3333, 0.6667, 0.1165], ["Ga", 0.3333, 0.1667, 0.1165], ["Ga", 0.5, 0.5, 0.1165], ["Ga", 0.6667, 0.8333, 0.1165], ["Ga", 0.5, 0.0, 0.1165], ["Ga", 0.6667, 0.3333, 0.1165], ["Ga", 0.8333, 0.6667, 0.1165], ["Ga", 0.8333, 0.1667, 0.1165], ["N", 0.1667, 0.6667, 0.1308], ["N", 0.3333, 1.0, 0.1308], ["N", 0.1667, 0.1667, 0.1308], ["N", 0.3333, 0.5, 0.1308], ["N", 0.5, 0.8333, 0.1308], ["N", 0.5, 0.3333, 0.1308], ["N", 0.6667, 0.6667, 0.1308], ["N", 0.8333, 1.0, 0.1308], ["N", 0.6667, 0.1667, 0.1308], ["N", 0.8333, 0.5, 0.1308], ["N", 0.0, 0.8333, 0.1308], ["N", 1.0, 0.3333, 0.1308], ["Ga", 0.1667, 0.6667, 0.1747], ["Ga", 0.3333, 1.0, 0.1747], ["Ga", 0.1667, 0.1667, 0.1747], ["Ga", 0.3333, 0.5, 0.1747], ["Ga", 0.5, 0.8333, 0.1747], ["Ga", 0.5, 0.3333, 0.1747], ["Ga", 0.6667, 0.6667, 0.1747], ["Ga", 0.8333, 1.0, 0.1747], ["Ga", 0.6667, 0.1667, 0.1747], ["Ga", 0.8333, 0.5, 0.1747], ["Ga", 0.0, 0.8333, 0.1747], ["Ga", 1.0, 0.3333, 0.1747], ["N", 0.0, 0.5, 0.1891], ["N", 0.1667, 0.8333, 0.1891], ["N", 0.0, 0.0, 0.1891], ["N", 0.1667, 0.3333, 0.1891], ["N", 0.3333, 0.6667, 0.1891], ["N", 0.3333, 0.1667, 0.1891], ["N", 0.5, 0.5, 0.1891], ["N", 0.6667, 0.8333, 0.1891], ["N", 0.5, 0.0, 0.1891], ["N", 0.6667, 0.3333, 0.1891], ["N", 0.8333, 0.6667, 0.1891], ["N", 0.8333, 0.1667, 0.1891], ["Ga", 0.0, 0.5, 0.233], ["Ga", 0.1667, 0.8333, 0.233], ["Ga", 0.0, 0.0, 0.233], ["Ga", 0.1667, 0.3333, 0.233], ["Ga", 0.3333, 0.6667, 0.233], ["Ga", 0.3333, 0.1667, 0.233], ["Ga", 0.5, 0.5, 0.233], ["Ga", 0.6667, 0.8333, 0.233], ["Ga", 0.5, 0.0, 0.233], ["Ga", 0.6667, 0.3333, 0.233], ["Ga", 0.8333, 0.6667, 0.233], ["Ga", 0.8333, 0.1667, 0.233], ["N", 0.1667, 0.6667, 0.2473], ["N", 0.3333, 1.0, 0.2473], ["N", 0.1667, 0.1667, 0.2473], ["N", 0.3333, 0.5, 0.2473], ["N", 0.5, 0.8333, 0.2473], ["N", 0.5, 0.3333, 0.2473], ["N", 0.6667, 0.6667, 0.2473], ["N", 0.8333, 1.0, 0.2473], ["N", 0.6667, 0.1667, 0.2473], ["N", 0.8333, 0.5, 0.2473], ["N", 0.0, 0.8333, 0.2473], ["N", 1.0, 0.3333, 0.2473], ["H", 0.3333, 1.0, 0.2702], ["H", 0.1667, 0.1667, 0.2702], ["H", 0.3333, 0.5, 0.2702], ["H", 0.5, 0.8333, 0.2702], ["H", 0.6667, 0.6667, 0.2702], ["H", 0.6667, 0.1667, 0.2702], ["H", 0.8333, 0.5, 0.2702], ["H", 0.0, 0.8333, 0.2702], ["H", 1.0, 0.3333, 0.2702], ["Be", 0.391, 0.6122, 0.8841], ["Be", 0.7328, 0.3301, 0.89], ["O", 0.0037, 0.2726, 0.7678], ["O", 0.991, 0.1529, 0.8309], ["O", 0.8253, 0.7006, 0.9589], ["O", 0.5147, 0.9321, 0.775], ["O", 0.3878, 0.9868, 0.7265], ["Be", 0.052, 0.9898, 0.7817], ["Si", 0.6622, 0.8495, 0.7023], ["Si", 0.4278, 0.5481, 0.6922], ["O", 0.7741, 0.8684, 0.8617], ["O", 0.2777, 0.6425, 0.8662], ["Be", 0.2657, 0.8544, 0.6999], ["O", 0.0091, 0.2531, 0.9217], ["O", 0.3889, 0.8405, 0.6836], ["Be", 0.6097, 0.087, 0.7879], ["Be", 0.2642, 0.6124, 0.9282], ["O", 0.3283, 0.5911, 0.6732], ["O", 0.4934, 0.9791, 0.9595], ["Be", 0.8718, 0.2828, 0.779], ["Be", 0.0855, 0.3908, 0.7467], ["Be", 0.4534, 0.1545, 0.7399], ["O", 0.4282, 0.9381, 0.8649], ["O", 0.4365, 0.6572, 0.7924], ["O", 0.6701, 0.8182, 0.9616], ["Be", 0.8112, 0.8486, 0.7541], ["Be", 0.7035, 0.9455, 0.9436], ["O", 0.9084, 0.5398, 0.7105], ["O", 0.555, 0.5264, 0.7611], ["O", 0.0761, 0.9066, 0.9207], ["O", 0.5325, 0.4406, 0.8608], ["Be", 0.6312, 0.7574, 0.8393], ["Be", 0.9606, 0.7274, 0.7677], ["Be", 0.8521, 0.5522, 0.8861], ["O", 0.6786, 0.9243, 0.9103], ["O", 0.0396, 0.4934, 0.6671], ["O", 0.0452, 0.3986, 0.7143], ["O", 0.1878, 0.4863, 0.8184], ["Be", 0.5819, 0.6545, 0.7839], ["O", 0.0063, 0.6195, 0.7629], ["Be", 0.7524, 0.9772, 0.8436], ["O", 0.5338, 0.69, 0.7096], ["Be", 0.1593, 0.6644, 0.753], ["O", 0.1844, 0.8795, 0.6717], ["O", 0.8318, 0.31, 0.9137], ["Be", 0.3943, 0.8339, 0.9455], ["Be", 0.046, 0.5523, 0.7007], ["O", 0.3458, 0.0535, 0.9068], ["O", 0.6215, 0.9548, 0.72], ["O", 0.3722, 0.2394, 0.7532], ["O", 0.2945, 0.1494, 0.672], ["O", 0.5336, 0.7035, 0.87], ["O", 0.4979, 0.4873, 0.6687], ["Be", 0.971, 0.7575, 0.9419], ["Be", 0.6501, 0.9551, 0.7559], ["O", 0.0432, 0.3719, 0.867], ["O", 0.676, 0.677, 0.9112], ["Be", 0.1724, 0.9151, 0.8456], ["Be", 0.4035, 0.3248, 0.8436], ["O", 0.6023, 0.1908, 0.8792], ["O", 0.9623, 0.6574, 0.9106], ["O", 0.5612, 0.1901, 0.7725], ["Be", 0.6718, 0.275, 0.7479], ["Si", 0.2983, 0.7915, 0.8787], ["O", 0.1605, 0.8065, 0.8711], ["O", 0.5704, 0.1163, 0.8224], ["O", 0.5549, 0.0846, 0.6728], ["O", 0.0978, 0.9938, 0.8506], ["Si", 0.9355, 0.2553, 0.8429], ["O", 0.8447, 0.4314, 0.8647], ["O", 0.2296, 0.3562, 0.9592], ["Be", 0.9011, 0.5026, 0.7437], ["O", 0.1974, 0.5385, 0.7597], ["O", 0.8647, 0.2176, 0.6703], ["Be", 0.0128, 0.3888, 0.9045], ["Be", 0.6106, 0.2286, 0.6866], ["Be", 0.8267, 0.6, 0.6972], ["O", 0.1869, 0.6863, 0.7134], ["Be", 0.1963, 0.8607, 0.7918], ["O", 0.6761, 0.534, 0.7109], ["O", 0.6266, 0.8823, 0.8233], ["O", 0.6491, 0.2744, 0.9587], ["O", 0.6531, 0.3608, 0.6677], ["Be", 0.4249, 0.988, 0.8317], ["Si", 0.1121, 0.2161, 0.9402], ["O", 0.7613, 0.107, 0.9556], ["O", 0.1667, 0.1227, 0.7988], ["O", 0.6581, 0.8153, 0.7675], ["O", 0.5856, 0.2454, 0.7195], ["Si", 0.6655, 0.5305, 0.8381], ["O", 0.819, 0.3604, 0.7578], ["Be", 0.5466, 0.825, 0.7932], ["Be", 0.0638, 0.7993, 0.8974], ["O", 0.9138, 0.4767, 0.9587], ["O", 0.0901, 0.7415, 0.9595], ["O", 0.0596, 0.8575, 0.7857], ["Si", 0.1561, 0.0089, 0.6832], ["O", 0.821, 0.7075, 0.7564], ["O", 0.2781, 0.9328, 0.8205], ["O", 0.2622, 0.069, 0.9625], ["Be", 0.0294, 0.5953, 0.9378], ["Si", 0.2789, 0.5251, 0.7891], ["Be", 0.8229, 0.4109, 0.8315], ["O", 0.0799, 0.9444, 0.7145], ["Si", 0.674, 0.8, 0.8911], ["O", 0.9279, 0.9908, 0.7681], ["Be", 0.7757, 0.3908, 0.9384], ["O", 0.8059, 0.8672, 0.7158], ["O", 0.7146, 0.4481, 0.909], ["O", 0.758, 0.105, 0.7753], ["O", 0.2563, 0.8012, 0.7698], ["O", 0.3031, 0.3929, 0.7784], ["O", 0.3325, 0.688, 0.9604], ["O", 0.6417, 0.6417, 0.8179], ["O", 0.0101, 0.0932, 0.9629], ["O", 0.6748, 0.8753, 0.6674], ["O", 0.3357, 0.7875, 0.9132], ["Be", 0.5028, 0.977, 0.7], ["Be", 0.6489, 0.1375, 0.853], ["Be", 0.8584, 0.2068, 0.9302], ["Be", 0.6899, 0.5929, 0.7417], ["O", 0.7006, 0.4252, 0.8174], ["Be", 0.9084, 0.1157, 0.7706], ["Be", 0.3789, 0.4828, 0.9428], ["O", 0.1389, 0.3127, 0.6679], ["Si", 0.1312, 0.1371, 0.8346], ["O", 0.0116, 0.9917, 0.6675], ["Si", 0.2265, 0.0511, 0.9272], ["Be", 0.562, 0.261, 0.8053], ["Be", 0.1677, 0.5013, 0.8507], ["Si", 0.4025, 0.3993, 0.7505], ["Be", 0.5987, 0.4434, 0.6847], ["Be", 0.3173, 0.2287, 0.7892], ["O", 0.8852, 0.3254, 0.8161], ["Si", 0.0181, 0.3397, 0.6802], ["Be", 0.3882, 0.9062, 0.7556], ["O", 0.5199, 0.5344, 0.9589], ["O", 0.1084, 0.5323, 0.9202], ["O", 0.7778, 0.6164, 0.8646], ["Be", 0.6741, 0.6799, 0.9481], ["O", 0.2528, 0.2751, 0.8498], ["O", 0.3553, 0.4311, 0.7184], ["O", 0.3525, 0.5445, 0.9144], ["Be", 0.6231, 0.1258, 0.9547], ["Be", 0.9273, 0.873, 0.6951], ["O", 0.8656, 0.7148, 0.6735], ["Be", 0.3053, 0.6932, 0.6932], ["O", 0.7831, 0.1271, 0.8552], ["Be", 0.4616, 0.0726, 0.8878], ["Be", 0.6589, 0.5398, 0.8935], ["O", 0.4325, 0.272, 0.8132], ["O", 0.2009, 0.179, 0.9172]]}, "definitions": "The barrier for holes is the channel's valence edge less the insulator's, and that for electrons is the insulator's conduction edge less the channel's. By our own rule, the glass's valence edge passes over one filled level for every 20 anions, which in oxides usually puts it 0.2 to 0.7 eV under the highest, and with nitrogen can put it further. Its conduction edge passes over up to as many empty levels that are spread over fewer than ten atoms.", "run_times": ["r²SCAN and HSE06 on the channel's crystal (4 atoms): 11 s on 16 vCPUs (Intel Xeon).", "melt, quench and vibrations of the glass with PET-MAD, 6 runs (143 atoms): 2,353 to 3,556 s each on 4 vCPUs (AMD EPYC).", "r²SCAN relaxation of the glass in the DFT code, 6 runs (143 atoms): 131 to 321 s each on 16 vCPUs (AMD EPYC, Intel Xeon).", "levels of the glass in the DFT code, once with HSE06 and twice with dielectric-dependent PBE0, 6 runs (143 atoms): 154 to 404 s each on 16 vCPUs (AMD EPYC, Intel Xeon).", "melt and quench of the insulator on the channel with PET-MAD, 10 runs (320 atoms): 1,354 to 3,474 s each on 16 vCPUs (AMD EPYC).", "r²SCAN relaxation of the stack in the DFT code, 10 runs (410 atoms): 277 to 821 s each on 16 vCPUs (AMD EPYC, Intel Xeon)."]}